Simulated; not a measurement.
{"formula": "MgCdO2", "space_group": "R-3m", "property": "point defect", "of": {"defect": "Al on Mg's site"}, "method": {"name": "r²SCAN supercell at one k-point, searched from several starting structures in PBEsol, corrected for its size, and set against HSE06's band edges", "program": "VASP 6.6.1, with our DFT code for the band edges and the permittivity, and pydefect 0.10.1 for the correction"}, "notes": ["Charges from +1 to −1 were calculated, in a supercell of 72 atoms whose images lie 9.5 Å apart. There, at one mean-value k-point, away from Γ, VASP relaxed nine defect structures with PBEsol, and then, with r²SCAN, the best at each charge that the defect held. A relaxation stops, often at its first step in the second functional, once it is predicted to gain under 4 meV more in the first or 8 meV in the second, and that gain is counted. One that runs out of steps may have up to 50 meV left. The size correction (after Kumagai and Oba) uses a static permittivity of 13.5 to 14.9 by axis.", "The remaining notes are on the crystal's structure and ground state.", "The gap of an oxide of Zn, Cd, In or tetravalent Sn in r²SCAN is often half the real one."], "caution": "Some of these results are doubtful; see the notes after them.", "values": {"host_band_gap_eV": 2.93, "stable_charges": [1, 0], "transition_levels": [{"charges": "+1/0", "above_valence_band_eV": 2.92, "below_conduction_band_eV": 0.02, "kind": "shallow donor"}], "formation_energy_with_fermi_level_at_valence_band_top_eV": {"+1": -2.04, "0": 0.87}, "formation_energy_with_fermi_level_in_mid_gap_eV": -0.58, "growth_for_these_energies": {"favours_the_defect": "most", "chemical_potentials_from_elements_at_0_K_eV": {"Al": -4.65, "Mg": -3.43}, "in_equilibrium_with": ["the phases into which the crystal would decompose, in its place", "elemental Cd", "solid CdO from the Materials Project", "solid MgO from the Materials Project", "solid MgAl₂O₄ from the Materials Project"]}}, "structure": {"cell": {"a": 3.139, "c": 15.717}, "sites": [["Mg", "3a", 0, 0, 0], ["Cd", "3b", 0, 0, 0.5], ["O", "6c", 0, 0, 0.2604]], "relaxed_in": "r²SCAN", "starting_structure": "a calculated one from the Open Quantum Materials Database"}, "ground_state": {"method": "r²SCAN", "program": "our DFT code", "energy_above_hull_meV_per_atom": 59, "magnetic_order": "none"}, "notes_on_the_results": {"notes": ["Aligned by the mean electrostatic potential, HSE06's valence-band top lies 0.76 eV below r²SCAN's, and its conduction-band bottom 0.13 eV above r²SCAN's, whose gap is 2.04 eV with the supercell's settings. Unless it is said below, a deep level stays put while those edges move, so its depth changes by that edge's shift.", "The level (+1/0) is shallow: no deeper state of its electron was found by a search that began in PBEsol, and a hydrogen-like model with a calculated band mass of 0.26 free-electron masses binds it by roughly 0.017 eV.", "At a charge of +1, it has 6 O at 1.98 Å, where Mg had 6 O at 2.14 Å.", "These energies put the crystal 59 meV per atom above its competing phases of other formulas, so it is taken as level with them, which narrows the chemical potentials' range or fixes them.", "At a charge of −1 the extra electrons spread widely from each of the search's usual starting structures that settled in PBEsol, whose conduction band lies too low. So three distorted starting structures were relaxed again at a k-point where that band lies 1.01 eV higher. None gave a settled structure with those electrons localised in the gap. A DX centre isn't ruled out.", "O₂ is taken as no richer than at 1000 K and 1 bar, and all else is at 0 K. With the Fermi level less than 2.04 eV above the valence-band top its energy is below zero, so it would form until it had pushed the Fermi level back. No growth is in equilibrium with so unstable a crystal. Its own atoms' chemical potentials are on average 0.06 eV higher than those that are used, and one element's may be many times that, which would shift the formation energies, but not the levels.", "Only the nearest neighbours are listed, so longer bonds may be left out. HSE06 often makes so wide a gap too narrow, by a few tenths of an eV or, in the widest, by over 2 eV, so levels may lie further from one edge or both than is given, and one just inside the true gap may be missed. The edges' error also passes into the formation energies of charged states, and of those with a shallow or localised carrier."], "on_the_method": {"known_error": "Twenty donors' levels were 0.15 eV from measured ones on average, but the seven deeper than 0.1 eV were 0.4 off and the worst 1.4; formation energies were 0.5 eV off for Schottky and Frenkel pairs, nearly all in halides, and a like calculation of neutral oxygen vacancies was 0.8 eV off."}}, "run_times": {"this_property": ["Our DFT code, r²SCAN single point (4 atoms, 256 k-points): 2 s on 4 vCPUs (Intel Xeon 6975P-C).", "Our DFT code, HSE06 single point with band energies (4 atoms, 256 k-points, bands at 2 k-points): 16 s on 16 vCPUs (AMD EPYC).", "Our DFT code, r²SCAN single point with band energies (4 atoms, 500 k-points, bands at 4 k-points): 9 s on 4 vCPUs (Intel Xeon Platinum 8124M).", "Our DFT code, r²SCAN DFPT Γ-point phonons, permittivity and Born charges with their ground state (4 atoms, 432 k-points, further k-points of its own for the field's response): 20 s on 4 vCPUs (Intel Xeon 6975P-C).", "pydefect, finite-size charge corrections, 8 runs: 2 s each on 4 vCPUs, summing to 16 s.", "Its runs, timed or not, include those on the perfect crystal, and any on an element, but not those behind its hull of competing phases."]}}